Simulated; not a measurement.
{"title": "The resistivity that dilute P adds to Ir", "method": "Plane-wave PAW DFT in our DFT code, at 570 eV with a Fermi–Dirac smearing of 0.1 eV. In a small cell of 64 sites, r²SCAN relaxed each defect from one or more shaken starts with no symmetry, and the lowest end was searched for lower electronic and magnetic states in each functional but LAK, which is run without spin, and only where r²SCAN finds no moment. A moment that gains under 0.01 eV is dropped. That form, and up to two within 0.2 eV of it, were then relaxed with their symmetry held in a large cell of 216 sites at the crystal's own lattice, which chose between them. The resistivity is that of a lone defect in the infinite metal, to all orders in the large cell's self-consistent potential (on 3×3×3 k-points), and is averaged over its equivalent sites and orientations. One at.% is one defect for each 100 of the crystal's atoms. PBEsol, RPBE and LAK take the same structure, scaled to their own volume of the crystal. It's the cold, dilute limit, with no phonons, clusters or Kondo effect, and with no spin–orbit coupling unless that is named.", "our tests": "In our r²SCAN tests on about ten symmetric defects in six good metals, a denser mesh or a smearing of 0.04 eV changed the resistivity by at most 2%, and a cell of half the size by at most 4% (or 5% for one very weak scatterer). On 28 impurities' places, about twice as many fresh starts of the same kinds found nothing lower by more than about 0.01 eV, but other kinds of start often did. The functionals' spread is no bound on the error. Every guest between the sites also had a separate search, which began with it in a host atom's place. That found a lower form for about one in twelve, all in compounds, and their records give that form or tell of it. About half of all the guests between the sites also had a wider search in VASP, which led to a form lower than ours for about 4% of them, so some of the rest probably have one too. Where H, B, C, N, O, F, P, S, Cl or Ar stands for a host atom, it was also searched from farther off that site. That found a lower form or pair at about one site in five, as their records say. Other guests had that search only in a few roomy hosts. About 600 of the searched sites also had a wider search in VASP, which led to a still lower form or pair at about 4% of them, so some of the rest probably have one too.", "lab check": "This method passed its lab check on elemental metals. The main method differed from the measured residual resistivities of 67 solutes and vacancies, in 12 elemental metals, by 30% on average, where our limit for passing is 35%. The 6 vacancies were off by a factor of 1.6 on average (5 too high), and the 12 solutes in cobalt by a factor of 1.6 on average (11 too low). The worst was a magnetic solute, too low by a factor of 4.9 in r²SCAN, but within a quarter in three other functionals. The main method differed from 6 less certain values, among them Ru's only two, by a factor of 2.3 on average. We found no measurement for Rh, Ir or a compound.", "host": {"formula": "Ir", "structure": "fcc", "space group": "Fm-3m (225)", "a, b and c in r²SCAN, Å": [3.846, 3.846, 3.846]}, "defects": [{"defect": "P between the sites", "the added resistivity in the dilute limit, in µΩ·cm per at.%, as a mean over directions": {"r²SCAN": 4.68, "PBEsol": 4.62, "RPBE": 4.7, "LAK": 4.94}, "the methods' range, as % of their mean": 7, "that resistivity from the small cell, in r²SCAN": {"relaxed": 4.27, "relaxed, with spin–orbit coupling": 5.11}, "the relaxed defect, in r²SCAN": {"nearest atoms' distances from it, Å (and those of their sites in the perfect crystal)": ["6 Ir at 2.18 (1.92)"], "largest move of a host atom, Å": 0.26, "swelling of the crystal at a fixed number of sites, Å³, from the stress": 19.5, "Bader charge, e": 0.81}, "search": {"starts": 3, "of which ended in this form": 2, "next lowest ends, in r²SCAN": [{"eV higher, in the small cell": 2.4, "nearest atoms": {"Ir": 4}, "shortest distance, Å": 2.06}]}, "doubts": ["Some of these results are doubtful; see the notes after them."], "notes_on_the_results": {"doubts": ["Spin–orbit coupling, which these values lack, raises the small cell's by 20%."]}}, {"defect": "P on the Ir site", "the added resistivity in the dilute limit, in µΩ·cm per at.%, as a mean over directions": {"r²SCAN": 4.87, "PBEsol": 4.82, "RPBE": 4.99, "LAK": 5.08}, "the methods' range, as % of their mean": 5, "that resistivity from the small cell, in r²SCAN": {"relaxed": 4.87, "with the host's atoms left on their sites": 4.8, "relaxed, with spin–orbit coupling": 5.61}, "the relaxed defect, in r²SCAN": {"nearest atoms' distances from it, Å (and those of their sites in the perfect crystal)": ["4 Ir at 2.43 (2.43)", "4 Ir at 2.74 (2.75)"], "largest move of a host atom, Å": 0.03, "distance from the site's middle, Å": 0.43, "swelling of the crystal at a fixed number of sites, Å³, from the stress": 0.1, "Bader charge, e": 0.18}, "search": {"starts": 2, "of which ended in this form": 2}, "doubts": ["Some of these results are doubtful; see the notes after them."], "notes_on_the_results": {"doubts": ["Spin–orbit coupling, which these values lack, raises the small cell's by 15%."]}}], "where it sits": {"about": "Each place's energy over the lowest one's, in eV, with any host atom that it replaces returned to the crystal. Vibrations are left out, and this doesn't say how much dissolves.", "between the sites": {"r²SCAN": 1.96, "PBEsol": 2.27, "RPBE": 1.76}, "on the Ir site": {"r²SCAN": 0.0, "PBEsol": 0.0, "RPBE": 0.0}}, "series": ["The resistivity of P between the sites in conductors for wiring", "The resistivity of foreign atoms between the sites of Ir", "The resistivity of P in place of an atom in conductors for wiring", "The resistivity of foreign atoms on the Ir site of Ir"], "structures, in r²SCAN": {"crystal": {"primitive vectors, Å": [[0.0, 1.9228, 1.9228], [1.9228, 0.0, 1.9228], [1.9228, 1.9228, 0.0]], "atoms, Å": ["Ir 0 0 0"], "supercell, in primitive vectors": [[6, 0, 0], [0, 6, 0], [0, 0, 6]]}, "P between the sites": {"place in the crystal, Å": [1.923, 1.923, 1.923], "nearest atoms, from there": ["P 0 0 0", "Ir 0 0 -2.18", "Ir 0 -2.18 0", "Ir 2.18 0 0", "Ir -2.18 0 0", "Ir 0 2.18 0", "Ir 0 0 2.18", "Ir -1.941 -1.941 -1.941", "Ir 1.941 1.941 -1.941", "Ir 1.941 -1.941 1.941", "Ir 1.941 1.941 1.941", "Ir -1.941 -1.941 1.941", "Ir -1.941 1.941 -1.941", "Ir -1.941 1.941 1.941", "Ir 1.941 -1.941 -1.941"]}, "P on the Ir site": {"place in the crystal, Å": [0.0, 0.0, 0.0], "nearest atoms, from there": ["P 0 0.434 0", "Ir 1.908 -0.023 1.908", "Ir -1.908 -0.023 -1.908", "Ir -1.908 -0.023 1.908", "Ir 1.908 -0.023 -1.908", "Ir 1.927 1.919 0", "Ir 0 1.919 -1.927", "Ir 0 1.919 1.927", "Ir -1.927 1.919 0", "Ir -1.919 -1.938 0", "Ir 0 -1.938 1.919", "Ir 0 -1.938 -1.919", "Ir 1.919 -1.938 0", "Ir 0 -0.012 3.832", "Ir -3.832 -0.012 0", "Ir 3.832 -0.012 0", "Ir 0 -0.012 -3.832", "Ir 0 -3.834 0", "Ir 0 3.86 0"]}}, "run_times": ["r²SCAN relaxation of the perfect crystal in our DFT code (1 atoms): 4 s on 8 vCPUs (AMD EPYC).", "r²SCAN relaxations from several starts, without symmetry, in our DFT code, 2 runs (64 to 65 atoms): 925 to 1,221 s each on 16 vCPUs (AMD EPYC).", "r²SCAN search for lower electronic states in our DFT code, 2 runs (64 to 65 atoms): 1,123 to 1,696 s each on 16 vCPUs (AMD EPYC, Intel Xeon).", "PBEsol stresses of the perfect crystal, for its volume, in our DFT code (1 atoms): 7 s on 8 vCPUs (AMD EPYC).", "PBEsol search for lower electronic states in our DFT code, 2 runs (64 to 65 atoms): 450 to 767 s each on 16 vCPUs (AMD EPYC).", "RPBE stresses of the perfect crystal, for its volume, in our DFT code (1 atoms): 7 s on 8 vCPUs (AMD EPYC).", "RPBE search for lower electronic states in our DFT code, 2 runs (64 to 65 atoms): 491 to 1,874 s each on 16 vCPUs (AMD EPYC, Intel Xeon).", "r²SCAN relaxation in our DFT code, 2 runs (216 to 217 atoms): 222 to 859 s each on 16 vCPUs (AMD EPYC).", "r²SCAN residual resistivity in our DFT code, 5 runs (64 to 217 atoms): 78 to 591 s each on 16 vCPUs (AMD EPYC).", "PBEsol residual resistivity in our DFT code, 2 runs (216 to 217 atoms): 455 to 591 s each on 16 vCPUs (AMD EPYC).", "RPBE residual resistivity in our DFT code (217 atoms): 391 s on 16 vCPUs (AMD EPYC).", "LAK stresses of the perfect crystal, for its volume, in our DFT code (1 atoms): 8 s on 8 vCPUs (AMD EPYC).", "LAK residual resistivity in our DFT code (217 atoms): 519 s on 16 vCPUs (AMD EPYC).", "r²SCAN+SOC residual resistivity in our DFT code, 2 runs (64 to 65 atoms): 495 to 669 s each on 16 vCPUs (AMD EPYC).", "r²SCAN single point on the perfect supercell in our DFT code, 2 runs (64 to 216 atoms): 8 to 32 s each on 16 vCPUs (AMD EPYC).", "PBEsol single point on the perfect supercell in our DFT code (216 atoms): 30 s on 16 vCPUs (AMD EPYC).", "RPBE single point on the perfect supercell in our DFT code (216 atoms): 29 s on 16 vCPUs (AMD EPYC).", "r²SCAN stresses of the perfect crystal, for its volume, in our DFT code (1 atoms): 6 s on 8 vCPUs (AMD EPYC).", "RPBE residual resistivity in our DFT code, in which at least one calculation stopped for want of memory: 317 s on 16 vCPUs (AMD EPYC).", "RPBE residual resistivity in our DFT code (216 atoms): 20 s on one H200.", "LAK residual resistivity in our DFT code, in which at least one calculation stopped for want of memory: 283 s on 16 vCPUs (AMD EPYC).", "LAK residual resistivity in our DFT code (216 atoms): 26 s on one H200."]}